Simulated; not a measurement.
{"formula": "Ba8P3NI4", "space_group": "R-3m", "property": "orbital make-up of the electronic states", "method": {"name": "r²SCAN+rVV10, with Löwdin's projections of the states", "program": "our DFT code", "known_error": "In our tests on 61 crystals, our DFT code and VASP agreed within 0.05 eV on a centre and 1 point on a share nine times in ten, but another choice of orbitals often changes a share by 10 to 60% of itself, and typically moves a centre by 0.1 eV, or by 0.3 for an early metal's d and 0.7 for a metal's p."}, "notes": ["Our DFT code projects the states on free atoms' orbitals, made orthogonal by Löwdin's method, and our own script averages over energy, so counts and shares are approximate.", "A shell's centre is the mean energy of the middle 80% of its filled states, over all its element's atoms, and its marks are the means around their 10% and 90% points. Its count includes its share of the bonds, so a formally empty shell has one too.", "What a shell has below the lowest energy that is counted, as in the 2s bands of N, O and F, is left out, so its count can be short.", "Energies are from the valence-band top, and states are counted down to −12 eV, or −17 for Ba 5p. A shell may have gaps between its marks, so its centre is a mean and needn't be a level. Weight in a distant band can pull a mark far out, and the centre too.", "The shares of the highest filled and the lowest empty state are means over any states that are degenerate with them. Those within 0.3 eV can differ, since a flatter band nearby can outweigh that state.", "The rest of the states lies in shells that aren't named, such as most elements' outer s, or in no orbital, as between the atoms. Most metals' empty p shells aren't projected on, so their neighbours' counts and shares take in part of that weight.", "The empty d shell of Ba is projected on for the shares, and not for the counts.", "The d shell of Ba is wide enough to take in part of the neighbours' states, so its weight in the filled states can be too high.", "These states are calculated without spin–orbit coupling, which would split Ba 5p and I 5p.", "The remaining notes are on the crystal's structure and ground state.", "The gap in r²SCAN+rVV10 is typically 20 to 30% too narrow, by our tests."], "structure": {"cell": {"a": 9.181, "c": 24.855}, "sites": [["Ba", "6c", 0, 0, 0.2341], ["Ba", "18h", 0.1551, 0.8449, 0.5634], ["P", "9d", 0.5, 0, 0.5], ["N", "3b", 0, 0, 0.5], ["I", "3a", 0, 0, 0], ["I", "9e", 0.5, 0, 0]], "relaxed_in": "r²SCAN+rVV10", "starting_structure": "a calculated one from the Alexandria database"}, "values": {"filled_shells": {"Ba 5p": {"electrons_per_atom": 6.0, "centre_eV": -12.83, "lower_mark_eV": -13.3, "upper_mark_eV": -12.4}, "P 3p": {"electrons_per_atom": 4.9, "centre_eV": -0.49, "lower_mark_eV": -0.9, "upper_mark_eV": -0.2}, "N 2p": {"electrons_per_atom": 4.8, "centre_eV": -0.21, "lower_mark_eV": -0.6, "upper_mark_eV": 0.0}, "I 5p": {"electrons_per_atom": 5.7, "centre_eV": -3.51, "lower_mark_eV": -4.0, "upper_mark_eV": -2.7}}, "shares_within_0.3_eV_of_the_valence_band_top_percent": {"P 3p": 36, "N 2p": 35, "Ba 5d": 23, "I 5p": 1, "the rest": 5}, "shares_within_0.3_eV_of_the_conduction_band_bottom_percent": {"Ba 5d": 93, "P 3p": 1, "I 5p": 1, "the rest": 5}, "shares_of_the_highest_filled_state_percent": {"N 2p": 56, "P 3p": 23, "Ba 5d": 13, "I 5p": 1, "the rest": 6}, "shares_of_the_lowest_empty_state_percent": {"Ba 5d": 94, "the rest": 6}}, "ground_state": {"method": "r²SCAN+rVV10", "program": "our DFT code", "energy_above_hull_meV_per_atom": 32, "magnetic_order": "none"}, "notes_on_the_results": {"notes": ["The highest energy at which Ba 5p holds most of the states is −12.33 eV, and the next band begins 1.65 eV above that."]}, "run_times": {"this_property": ["Our DFT code, r²SCAN+rVV10 single point with density of states, 2 runs (16 atoms, 4×4×4 k-mesh, 8×8×8 k-mesh for the density of states): 24 s each on 16 vCPUs (AMD EPYC).", "Of these, the runs added for the analysis of the shells (methods run: r²SCAN+rVV10) used 6.4 vCPU-minutes.", "Of these, the runs added for the analysis of the band edges (methods run: r²SCAN+rVV10) used 6.4 vCPU-minutes.", "A calculation may also rest on runs that weren't added for it."]}}